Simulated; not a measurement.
{"formula": "CaAg2RhF8", "space_group": "P2/m", "property": "magnetic ordering temperature, exchange couplings and magnons", "method": {"name": "r²SCAN linear response, with a classical Monte Carlo", "program": "The DFT code and UppASD 6.0.2"}, "notes": ["These values belong to the calculated collinear order, which may well not be the real one, and another order would have others.", "The spins are turned slightly, with all the electrons free to relax, and the energy is mapped on E = −Σ J e·e over pairs of unit vectors, so a positive J favours parallel spins.", "The Curie–Weiss temperature is much rougher than an ordering temperature, and can have the wrong sign where couplings compete.", "A coupling's neighbours are the number of such pairs that an atom of its first site has, on average.", "The remaining notes are on the crystal's structure and ground state.", "Without a U, r²SCAN can turn an insulating oxide or halide with moments into a metal.", "r²SCAN can give a metal moments that are too large, or that the real one lacks, and can choose the wrong order."], "caution": "Some of these results are doubtful; see the notes after them.", "structure": {"cell": {"a": 4.453, "b": 6.952, "c": 5.452, "beta": 96.82}, "sites": [["Ag", "2i", 0, 0.2568, 0], ["Ca", "1g", 0.5, 0, 0.5], ["Rh", "1h", 0.5, 0.5, 0.5], ["F", "2m", 0.063, 0, 0.2524], ["F", "2n", 0.1187, 0.5, 0.2815], ["F", "4o", 0.4026, 0.2826, 0.7121]], "relaxed_in": "r²SCAN", "starting_structure": "a calculated one from the Alexandria database"}, "values": {"curie_temperature_K": 56, "mean_field_temperature_K": 136, "curie_weiss_temperature_K": 131, "model_keeps_the_order": true, "magnon_bandwidth_meV": 454, "spin_wave_stiffness_meV_Å2": 191, "exchange_stiffness_pJ_per_m": 0.46, "mean_spins_with_what_they_induce_μB": {"Ag": 0.39, "Rh": 0.23}, "chief_couplings": [{"pair": "Ag–Ag", "distance_Å": 3.38, "neighbours": 1, "J_meV": 4.3}, {"pair": "Ag–Ag", "distance_Å": 3.57, "neighbours": 1, "J_meV": 24.4}, {"pair": "Ag–Ag", "distance_Å": 6.62, "neighbours": 2, "J_meV": -1.5}, {"pair": "Ag–Ag", "distance_Å": 6.95, "neighbours": 2, "J_meV": -1.4}, {"pair": "Ag–Rh", "distance_Å": 3.72, "neighbours": 2, "J_meV": 7.7}, {"pair": "Ag–Rh", "distance_Å": 4.08, "neighbours": 2, "J_meV": -0.17}, {"pair": "Rh–Rh", "distance_Å": 4.45, "neighbours": 2, "J_meV": 2.0}]}, "ground_state": {"method": "r²SCAN", "program": "dft", "energy_above_hull_meV_per_atom": 42, "magnetic_order": "ferromagnetic", "kind_of_order_is_decided_in_this_method": false}, "notes_on_the_results": {"notes": ["No d or f shell in it has a moment of over 0.25 μB, so the model takes the atoms with the largest moments for its spins. Such moments needn't act as rigid spins, so its temperatures may be far off.", "An oxide or a halide without a gap is often a false metal, whose couplings can be far from the real crystal's.", "In this calculation it is a metal. Divalent silver is like divalent copper, for which KCuF₃ came out over four times too warm, and it has hardly been tested here.", "All of one atom's couplings add up to: Ag +36.3, Rh +32.3 meV. The model fades them out between 12 and 24 Å, and each sum is of the faded ones, though the chief couplings are given whole.", "In the model this order is stable against every small turn, so no spiral, canting or other order lies lower.", "Moments this small change their size as they turn, which the model leaves out, so the temperatures may be wrong by a factor of two or more.", "The magnons are from linear spin-wave theory without anisotropy. Their stiffness is the geometric mean of three principal values that run from 71 to 370 meV Å². The higher magnons would be broadened by the electrons' spin flips. The model holds these small moments at a fixed size, so its magnons may be far off.", "The response is on a k-mesh of 550 points, with a smearing of 0.1 eV.", "A metal's distant couplings converge slowly. In our test on 142 metals of up to 16 atoms, by the force theorem, a k-mesh 1.5 times as fine, with the couplings faded out by 36 Å, changed the mean-field temperature by a median 1%. It changed those stiffnesses and magnon speeds that we would give as values by a median 3%, and one in ten by over 14%, and it reversed the order's stability against small turns in 9 of the metals.", "The remaining notes are on the crystal's structure and ground state.", "The magnetic order is undecided, since the lowest states are too close to rank with confidence.", "The ground state's Fermi level lies about 0.4 eV below a gap of about 1.9 eV, with 1 hole between them for every 12 atoms."]}, "run_times": {"this_property": ["r²SCAN single point (12 atoms, 90 k-points, spin-polarised, light settings): 17 s on 4 vCPUs (AMD EPYC).", "r²SCAN single point with exchange couplings (12 atoms, 550 k-points, spin-polarised): 3.1 min on 16 vCPUs (Intel Xeon).", "UppASD, classical Heisenberg Monte Carlo temperature scan with the model's ground state and spin waves (3 spins and 1,561 couplings per cell, supercells of some thousands of spins): 3.9 min on 2 vCPUs (AMD EPYC).", "Together these used 59 vCPU-minutes."]}}